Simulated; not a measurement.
{"formula": "Y2ScCu", "space_group": "P4mm", "property": "orbital make-up of the electronic states", "method": {"name": "r²SCAN, with Löwdin's projections of the states", "program": "our DFT code", "known_error": "In our tests on 61 crystals, our DFT code and VASP agreed within 0.05 eV on a centre and 1 point on a share nine times in ten, but another choice of orbitals often changes a share by 10 to 60% of itself, and typically moves a centre by 0.1 eV, or by 0.3 for an early metal's d and 0.7 for a metal's p."}, "notes": ["Our DFT code projects the states on free atoms' orbitals, made orthogonal by Löwdin's method, and our own script averages over energy, so counts and shares are approximate.", "A shell's centre is the mean energy of the middle 80% of its filled states, over all its element's atoms, and its marks are the means around their 10% and 90% points. Its count includes its share of the bonds, so a formally empty shell has one too.", "Energies are from the Fermi level, and states are counted down to −12 eV, or −17 for Y 4d and Sc 3d. A shell may have gaps between its marks, so its centre is a mean and needn't be a level. Weight in a distant band can pull a mark far out, and the centre too.", "Densities of states are of both spins, and are converged to about 5%, except beside narrow peaks and in dips. Those at the Fermi level are averaged over about 0.1 eV, so beside a steep edge they take in its tail.", "The rest of the states lies in shells that aren't named, such as most elements' outer s, or in no orbital, as between the atoms. Most metals' empty p shells aren't projected on, so their neighbours' counts and shares take in part of that weight.", "The d shells of Y and Sc are wide enough to take in part of the neighbours' states, so their weight in the filled states and at the Fermi level can be too high.", "The remaining notes are on the crystal's structure and ground state.", "r²SCAN can give a metal moments that are too large, or that the real one lacks, and can choose the wrong order."], "caution": "The crystal's structure or ground state is in some doubt; see the notes after the results.", "structure": {"cell": {"a": 3.433, "c": 8.528}, "sites": [["Y", "1a", 0, 0, 0], ["Y", "1b", 0.5, 0.5, 0.3399], ["Sc", "1a", 0, 0, 0.6241], ["Cu", "1b", 0.5, 0.5, 0.7859]], "relaxed_in": "r²SCAN", "starting_structure": "a calculated one from the Alexandria database"}, "values": {"filled_shells": {"Y 4d": {"electrons_per_atom": 2.1, "centre_eV": -1.19, "lower_mark_eV": -3.2, "upper_mark_eV": -0.2}, "Sc 3d": {"electrons_per_atom": 1.8, "centre_eV": -1.33, "lower_mark_eV": -3.5, "upper_mark_eV": -0.2}, "Cu 3d": {"electrons_per_atom": 9.7, "centre_eV": -3.25, "lower_mark_eV": -3.6, "upper_mark_eV": -2.8}}, "states_at_the_fermi_level_per_eV_per_atom": 0.93, "mean_states_per_eV_per_atom_in_ranges_from_the_fermi_level": {"−1.5 to 0 eV": 0.89, "−0.3 to 0 eV": 0.86, "0 to 0.3 eV": 1.23, "0 to 1.5 eV": 1.18}, "shares_at_the_fermi_level_percent": {"Y 4d": 57, "Sc 3d": 22, "Cu 3d": 3, "the rest": 17}, "states_at_the_fermi_level_per_eV_per_atom_of_its_element": {"Y 4d": 1.06, "Sc 3d": 0.83, "Cu 3d": 0.11}}, "ground_state": {"method": "r²SCAN", "program": "our DFT code", "energy_above_hull_meV_per_atom": 83, "magnetic_order": "ferromagnetic", "kind_of_order_is_decided_in_this_method": false}, "notes_on_the_results": {"notes": ["Within 1.5 eV of the Fermi level the density of states, per eV and atom and averaged over about 0.1 eV, is highest (1.75) at +0.75 eV. It stays above half of that from −0.03 to +1.28 eV. Within 1.5 eV of the Fermi level it is lowest (0.61) at the lower end of that range.", "The remaining notes are on the crystal's structure and ground state.", "The magnetic order is undecided, since the lowest states are too close to rank with confidence."]}, "run_times": {"this_property": ["Our DFT code, r²SCAN single point with density of states (4 atoms, 400 k-points, 2,888-point k-mesh for the density of states, spin-polarised): 1.7 min on 4 vCPUs (Intel Xeon)."]}}